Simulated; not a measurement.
{"property": "formation energy and charge levels of a defect in a 2D semiconductor or insulator", "host": "monolayer SnO (litharge type)", "formula": "SnO", "defect": "Zn on a site of Sn", "symbol": "Zn_Sn", "series": ["Atoms on a site of Sn, in monolayer SnO, with what is put in changing", "Monolayers with Zn on the site of a cation, with the host changing"], "method": "Plane-wave PAW DFT in our DFT code, on a free-standing monolayer that repeats only in its plane, with no symmetry and no vibrations. r²SCAN+rVV10 made 68 rough relaxations in a cell of 64 sites at one k-point, from different sites, remade bonds, random moves and net spins, and from the lowest neutral shapes among 120 relaxations in the learned potential PET-MAD and in another. r²SCAN+rVV10 relaxed the lowest few at each charge in the main cell of 100 sites at Γ, and HSE06, which has no dispersion here, relaxed the lowest few of those, and each charge's shape at the next. r²SCAN+rVV10 also tried HSE06's lowest. rev-vdW-DF2 relaxed only r²SCAN+rVV10's lowest, or failing that HSE06's. Each of these three functionals has its own lattice, which is held. Forces were brought under 0.025 eV/Å. The charges from −2 to +2 were tried. The screened hybrid is a single point on HSE06's structure. It is r²SCAN with a share of exact exchange that follows the sheet's calculated screening, from 21% at short range to 100% at long range. Spin–orbit coupling is only in the values that name it, which are single points with any moment along the normal. Each listed charge's lowest state in the main cell was tested by our DFT code's search for lower electronic states. A charged cell is corrected to a lone defect by our own form of the dielectric-slab correction (after Komsa and others, Phys. Rev. X 4, 031044), with r²SCAN+rVV10's static polarisabilities and the far atoms' potentials.", "lab_check_and_known_error": "This kind missed its lab check for levels, sites and ionisation energies, and passed it for the type of doping. The levels were measured by tunnelling in Mo and W dichalcogenides on substrates, while these sheets are free, and are themselves uncertain by 0.1 to 0.35 eV. With spin–orbit shifts added, HSE06's one-electron levels missed 21 measured depths by 0.30 eV on average (14% of the gap, against a mark of 10%), mostly by being shallower, and ordered 87% of clearly different pairs rightly. Its charge transition levels missed 12 by 0.29 eV (15%), the screened hybrid's by 0.27 (14%), and both ordered only 55% rightly. HSE06 had the measured type of doping in 24 of 26 cases, and the site, shape or spin in 10 of 14, some of them measured on thicker crystals, and two hosts' ionisation energies missed by 3% on average. Before doubtful measurements were set aside those were 25 of 29, 10 of 15 and, for three hosts, 6%. No formation energy was checked against a measurement. In r²SCAN+rVV10, and mostly in Mo and W dichalcogenides, a cell about twice as large moved formation energies and levels by 0.02 eV on average (under 1% of the mean energy or gap), though a shallow carrier's can move by 0.2. In that functional VASP repeated 49 formation energies to 0.02 eV on average (0.7% of their mean size), and 99 levels to under 0.01 eV (0.3% of the gap). In 59 cases from across this kind, a search with three times the starts found an HSE06 state that was over 0.1 eV lower (4% of a typical gap) at 10 of 195 charges, by up to 0.85 eV, though at none in a Mo or W dichalcogenide.", "definitions": "A defect counts as named while its guests stay near their sites and no other atom leaves its own by most of a bond. Other defects of the same atoms, such as swaps, weren't searched in full. Charge transition levels are thermodynamic, between the lowest shapes and spins found at each charge, and include the weakly screened energy of charging a sheet in vacuum. Of the band gaps, only the screened hybrid's and G₀W₀'s have that energy too, so a level just beyond another method's edge (a negative depth) can be inside a free sheet's gap. The screened hybrid's depths can be a few tenths of an eV too large, as its gap is mostly wider than G₀W₀'s and lacks spin–orbit coupling. A substrate or a dielectric would narrow the gap, and make donors and acceptors shallower. A carrier spreads over the cell if its mean weight on the outer half of the atoms is over 60% of that on all. A charge that is only such a carrier isn't counted, and a method that doesn't hold a charge has no value for its levels. A defect that is positive at mid-gap acts as a donor, and one that is negative as an acceptor, while a neutral one may still be a deep trap. There two charges are given where a level lies within 0.1 eV, and a neutral defect's spread carrier counts as given up. The screening length is 2π times the in-plane polarisability. One-electron levels are Kohn–Sham eigenvalues above that method's valence band, aligned by the far atoms with no charge correction. They're among the ten bands on either side of the last filled one, less those that spread over the cell. Without spin or spin–orbit coupling each holds two electrons. HSE06's solid reservoirs have r²SCAN+rVV10's cells, which are scaled to its own minimum unless they hold layers, chains or molecules. In a limit that is rich in one of the host's elements, the monolayer sets the other's, and no further compound is considered. A method in which the monolayer is unstable against its elements has no such limits. Heights count from the bent sheet, and nearest atoms are in Å from the defect's middle, with z along the normal. Moments are Hirshfeld's. A small v is a vacancy.", "notes": ["The defects' structures include a slight distortion of the whole sheet.", "Zn_Sn(+2) bends or strains the whole cell, so its energy depends on the cell's size.", "At the charge -2 the atoms ended in HSE06 as another defect than when neutral, or didn't settle, so the levels and the stable charges leave it out.", "In the screened hybrid the charge +2 isn't listed as stable, since it's the lowest only at Fermi levels where the perfect sheet itself traps carriers, or within 0.05 eV of those.", "In HSE06 and the screened hybrid the charge +1 isn't listed as stable, since it's the lowest only at Fermi levels where the perfect sheet itself traps carriers, or within 0.05 eV of those."], "host_values": {"lattice_constants_Å": {"HSE06": [3.778], "r²SCAN+rVV10": [3.755], "rev-vdW-DF2": [3.815]}, "bonds_in_HSE06_Å": {"Sn–O": [2.22]}, "band_gap_eV": {"HSE06": 3.99, "screened hybrid": 5.62, "r²SCAN+rVV10": 3.42, "rev-vdW-DF2": 3.05, "r²SCAN+rVV10 with spin–orbit coupling": 3.41, "G₀W₀ from r²SCAN, on HSE06's structure": 5.5}, "valence_band_from_the_vacuum_eV": {"HSE06": -6.1, "screened hybrid": -7.05, "r²SCAN+rVV10": -5.85, "rev-vdW-DF2": -5.58, "r²SCAN+rVV10 with spin–orbit coupling": -5.86}, "static_screening_length_in_r²SCAN+rVV10_Å": 35.6, "carriers_trapped_by_the_perfect_sheet": {"about": "In the same cells and methods, the sheet with no defect was searched for a pair of holes or of electrons that traps itself, from joined atoms and broken bonds, and in HSE06 for a single carrier, from a few distortions. A positive depth means that they are lower trapped than in the band, and a negative one that the state is metastable. No barrier to trapping was calculated, and none of this was checked against a measurement.", "states": [{"carriers": "an electron", "structure_in_HSE06": "Of the host's atoms, these have drawn apart: O–Sn from 2.22 to 3.40 Å (×2). The sheet bends by 0.2 Å across the cell. The largest moment is 0.62 μB, on Sn.", "transition": "(0/-1)", "below_the_conduction_band_eV": {"HSE06": 0.28, "screened hybrid": 0.99}}, {"carriers": "two electrons", "structure_in_HSE06": "Of the host's atoms, these have drawn together: Sn–Sn from 3.78 to 2.96 Å. Of the host's atoms, these have drawn apart: O–Sn from 2.22 to 3.37 Å (×2) and O–Sn from 2.22 to 3.41 Å (×2). The sheet bends by 0.2 Å across the cell.", "transition": "(0/-2)", "below_the_conduction_band_eV": {"HSE06": 0.14, "screened hybrid": 0.84, "r²SCAN+rVV10": -0.21}}, {"carriers": "a hole", "structure_in_HSE06": "No bond is made or broken. The largest moment is 0.52 μB, on Sn.", "transition": "(+1/0)", "above_the_valence_band_eV": {"HSE06": 0.01, "screened hybrid": 0.78}}, {"carriers": "two holes", "structure_in_HSE06": "One O lies 0.25 Å from the sheet's middle plane, with 1 O at 1.45 Å and 2 Sn at 2.18 and 2.20 Å. A site of O is empty, and around it Sn–Sn is 3.74, 3.85, 3.89, 4.02, 4.16 and 4.33 Å, against 3.54 and 3.78 Å in the perfect sheet. Of the host's atoms, these have drawn apart: O–Sn from 2.22 to 2.68 Å and O–Sn from 2.22 to 2.90 Å. The sheet bends by 0.3 Å across the cell.", "transition": "(+2/0)", "above_the_valence_band_eV": {"HSE06": -1.02, "screened hybrid": -0.39, "r²SCAN+rVV10": -1.55}}]}, "formation_energy_eV_per_formula_unit": {"HSE06": -2.35, "r²SCAN+rVV10": -2.63, "rev-vdW-DF2": -2.62}}, "formation_energy_when_neutral_eV": {"from hcp Zn and α-Sn": {"HSE06": 0.05, "r²SCAN+rVV10": 0.33, "rev-vdW-DF2": 0.42}, "on the two limits": "They are lower bounds, since a guest's own compounds with the host's elements may form first, which can raise them by several eV.", "Sn-rich, with Zn from hcp Zn": {"HSE06": 0.05, "r²SCAN+rVV10": 0.33, "rev-vdW-DF2": 0.42}, "O-rich, with Zn from hcp Zn": {"HSE06": -2.3, "r²SCAN+rVV10": -2.3, "rev-vdW-DF2": -2.2}}, "charge_with_the_Fermi_level_at_mid_gap": {"HSE06": "0", "screened hybrid": "0", "r²SCAN+rVV10": "0", "rev-vdW-DF2": "0"}, "charges_stable_within_the_gap": {"HSE06": [0, -1], "screened hybrid": [0, -1]}, "charge_transition_levels": [{"transition": "(+2/+1)", "caution": "Some of these results are doubtful; see the notes after them.", "from_the_vacuum_eV": {"HSE06": -6.45, "screened hybrid": -6.88, "r²SCAN+rVV10": -6.99, "r²SCAN+rVV10 with spin–orbit coupling": -6.99}, "above_the_valence_band_eV": {"HSE06": -0.35, "screened hybrid": 0.17, "r²SCAN+rVV10": -1.13, "r²SCAN+rVV10 with spin–orbit coupling": -1.13}, "below_the_conduction_band_eV": {"HSE06": 4.34, "screened hybrid": 5.45, "r²SCAN+rVV10": 4.55, "r²SCAN+rVV10 with spin–orbit coupling": 4.53}, "notes_on_the_results": {"caution": ["In HSE06 and the screened hybrid the perfect sheet's own level for trapped holes is deeper than this one or within 0.2 eV of it, so in this step the defect holds them little better, if at all. At the charge +2 the carrier is lower when spread over the cell in r²SCAN+rVV10, where a higher state that holds it is counted."]}}, {"transition": "(+1/0)", "from_the_vacuum_eV": {"HSE06": -6.09, "screened hybrid": -6.24, "r²SCAN+rVV10": -6.17, "r²SCAN+rVV10 with spin–orbit coupling": -6.18}, "above_the_valence_band_eV": {"HSE06": 0.01, "screened hybrid": 0.82, "r²SCAN+rVV10": -0.32, "r²SCAN+rVV10 with spin–orbit coupling": -0.32}, "below_the_conduction_band_eV": {"HSE06": 3.98, "screened hybrid": 4.8, "r²SCAN+rVV10": 3.73, "r²SCAN+rVV10 with spin–orbit coupling": 3.73}, "notes_on_the_results": {"caution": ["In HSE06 and the screened hybrid the perfect sheet's own level for trapped holes is deeper than this one or within 0.2 eV of it, so in this step the defect holds them little better, if at all."]}}, {"transition": "(0/-1)", "from_the_vacuum_eV": {"HSE06": -2.76, "screened hybrid": -2.91, "r²SCAN+rVV10": -2.97, "rev-vdW-DF2": -2.83, "r²SCAN+rVV10 with spin–orbit coupling": -2.98}, "above_the_valence_band_eV": {"HSE06": 3.34, "screened hybrid": 4.14, "r²SCAN+rVV10": 2.88, "rev-vdW-DF2": 2.75, "r²SCAN+rVV10 with spin–orbit coupling": 2.88}, "below_the_conduction_band_eV": {"HSE06": 0.66, "screened hybrid": 1.48, "r²SCAN+rVV10": 0.53, "rev-vdW-DF2": 0.3, "r²SCAN+rVV10 with spin–orbit coupling": 0.53}}], "agreement_of_the_methods": "HSE06, r²SCAN+rVV10 and rev-vdW-DF2 agree on the sign of the formation energy from the elements, and span 0.37 eV, or 88% of the largest. HSE06, screened hybrid, r²SCAN+rVV10 and rev-vdW-DF2 agree on its charge at mid-gap. From the vacuum, the 3 functionals' (+2/+1) levels span 0.54 eV, or 14% of HSE06's gap. From the vacuum, the 3 functionals' (+1/0) levels span 0.15 eV, or 4% of HSE06's gap. From the vacuum, the 4 functionals' (0/-1) levels span 0.21 eV, or 5% of HSE06's gap.", "states": [{"charge": 2, "method": "HSE06", "net_spin_μB": 0, "structure": "One O lies 0.41 Å along the normal and 0.87 Å sideways from a site of O, with 3 Sn at 1.94, 2.17 and 2.37 Å. One O lies 1.39 Å along the normal and 0.67 Å sideways from a site of O, with 1 Zn at 1.86 Å and 1 Sn at 1.95 Å. From it, that site's other neighbours are 2 Sn at 2.50 and 3.83 Å. One Sn lies 1.27 Å inwards and 0.24 Å sideways from a site of Sn, with 4 O at 1.94 (×3) and 1.96 Å, 1 Zn at 3.09 Å and 2 Sn at 3.20 and 3.22 Å. One Zn lies 0.28 Å inwards and 0.20 Å sideways from a site of Sn, with 3 O at 1.86, 1.88 and 1.94 Å and 1 Sn at 3.09 Å. Of the host's atoms, these have drawn apart: O–Sn from 2.22 to 2.71 Å, O–Sn from 2.22 to 2.75 Å, O–Sn from 2.22 to 2.77 Å, O–Sn from 2.22 to 2.93 Å and O–Sn from 2.22 to 2.94 Å, among others. The sheet bends by 0.7 Å across the cell.", "Bader_charges_e": ["O -1.30", "O -1.27", "Sn +2.38", "Zn +1.29"], "one_electron_levels_in_the_gap_eV": {"HSE06": ["2.84: empty, 51% on Sn, 46% on O", "3.54: empty, 68% on Sn, 31% on O", "3.67: empty, 66% on Sn, 31% on O", "3.71: empty, 66% on Sn, 31% on O", "3.86: empty, 67% on Sn, 30% on O"], "r²SCAN+rVV10 with spin–orbit coupling": ["1.97 (×2): empty", "2.85 (×2): empty", "3.02 (×4): empty", "3.29 (×2): empty"]}, "charge_correction_eV": 2.97, "nearest_atoms": ["O 0.86 -1.45 -0.06", "O -0.46 0.77 1.53", "Sn -0.89 -0.83 0.49", "Zn 1.18 1.42 0.93", "O 2.83 0.75 0.33", "O -2.50 0.02 -0.16", "O 1.06 3.08 -0.07", "O -1.45 -2.57 1.20", "Sn 1.46 -2.75 1.57", "Sn 2.96 -0.87 -0.99", "O -2.21 3.08 0.06", "Sn -2.82 1.57 1.35", "Sn -0.69 3.28 -1.35", "O 3.13 -2.74 0.28", "O 0.79 -4.39 0.46", "Sn 2.90 3.21 -1.26"], "next_states_found": [{"higher_by_eV": {"HSE06": 0.26}, "net_spin_μB": 0, "structure": "One Zn lies 0.93 Å inwards and 0.32 Å sideways from a site of Sn, with 4 O at 1.95, 1.97, 2.01 and 2.03 Å. Of the host's atoms, these have drawn together: Sn–Sn from 3.78 to 2.81 Å. Of the host's atoms, these have drawn apart: O–Sn from 2.22 to 2.84 Å. The sheet bends by 0.8 Å across the cell."}, {"higher_by_eV": {"HSE06": 0.29}, "net_spin_μB": 0, "structure": "One O lies 0.77 Å along the normal and 0.79 Å sideways from a site of O, with 3 Sn at 1.92, 2.23 and 2.25 Å. From it, that site's other neighbours are 1 Sn at 3.48 Å. One O lies 0.76 Å along the normal and 0.74 Å sideways from a site of O, with 3 Sn at 1.92 and 2.25 (×2) Å. From it, that site's other neighbours are 1 Sn at 3.44 Å. One Zn lies 1.07 Å inwards and 0.05 Å sideways from a site of Sn, with 4 O at 1.94, 1.99 and 2.04 (×2) Å and 2 Sn at 3.12 Å. Of the host's atoms, these have drawn apart: O–Sn from 2.22 to 2.97 Å. The sheet bends by 0.6 Å across the cell."}]}, {"charge": 1, "method": "HSE06", "net_spin_μB": 1, "structure": "One Zn lies 0.88 Å inwards and 0.08 Å sideways from a site of Sn, with 4 O at 1.97 and 1.99 (×3) Å. The sheet bends by 0.3 Å across the cell.", "largest_moments_μB": ["Sn 0.52", "O 0.10", "O 0.10", "O 0.09", "O 0.08"], "Bader_charges_e": ["Zn +1.32"], "one_electron_levels_in_the_gap_eV": {"HSE06": ["3.61: up, empty, 47% on Sn, 32% on O, 21% on Zn", "1.08: down, empty, 63% on Sn, 36% on O", "3.66: down, empty, 47% on Sn, 32% on O, 20% on Zn"], "r²SCAN+rVV10 with spin–orbit coupling": ["0.32: empty", "3.00: empty", "3.04: empty"]}, "charge_correction_eV": 0.78, "nearest_atoms": ["Zn 0.00 0.00 0.04", "O 1.88 -0.02 -0.55", "O -0.02 1.98 -0.18", "O -0.06 -1.98 -0.20", "O -1.90 0.02 -0.60", "Sn 1.86 2.10 -1.39", "Sn 1.86 -2.10 -1.39", "Sn -1.88 -2.12 -1.42", "Sn -1.82 2.18 -1.42"], "next_states_found": [{"higher_by_eV": {"HSE06": 0.05}, "net_spin_μB": 1, "structure": "One Zn lies 0.85 Å inwards and 0.15 Å sideways from a site of Sn, with 4 O at 1.96 (×2), 2.01 and 2.03 Å and 1 Sn at 3.06 Å. The sheet bends by 0.2 Å across the cell."}]}, {"charge": 0, "method": "HSE06", "net_spin_μB": 0, "structure": "One Zn lies 0.84 Å inwards and 0.22 Å sideways from a site of Sn, with 4 O at 1.98 (×3) and 2.00 Å. The sheet bends by 0.2 Å across the cell.", "Bader_charges_e": ["Zn +1.32"], "one_electron_levels_in_the_gap_eV": {"HSE06": ["3.69: empty, 49% on Sn, 31% on O, 20% on Zn"], "r²SCAN+rVV10 with spin–orbit coupling": ["3.09 (×2): empty"]}, "nearest_atoms": ["Zn 0.00 0.00 0.18", "O 1.95 -0.01 -0.19", "O 0.01 1.95 -0.16", "O -1.93 0.01 -0.33", "O 0.00 -1.94 -0.30", "Sn 1.96 1.97 -1.30", "Sn -1.97 -1.97 -1.31", "Sn 2.07 -1.87 -1.31", "Sn -1.84 2.09 -1.31"]}, {"charge": -1, "method": "HSE06", "net_spin_μB": 1, "structure": "One Zn lies 0.28 Å inwards and 0.24 Å sideways from a site of Sn, with 4 O at 2.15 (×2), 2.20 and 2.23 Å.", "largest_moments_μB": ["Zn 0.57", "Sn 0.06", "Sn 0.06"], "Bader_charges_e": ["Zn +0.75"], "one_electron_levels_in_the_gap_eV": {"HSE06": ["0.06 (×2): up, filled, 60% on Sn, 40% on O", "0.08: up, filled, 60% on Sn, 40% on O", "0.12: up, filled, 60% on Sn, 40% on O", "2.11: up, filled, 60% on Zn, 23% on O, 17% on Sn", "0.03: down, filled, 60% on Sn, 40% on O", "0.09 (×2): down, filled, 60% on Sn, 40% on O", "0.14: down, filled, 60% on Sn, 40% on O", "3.65: down, empty, 40% on Sn, 33% on Zn, 27% on O"], "r²SCAN+rVV10 with spin–orbit coupling": ["0.03 (×2): filled", "0.10 (×3): filled", "0.14 (×3): filled", "1.99: filled", "3.16: empty"]}, "charge_correction_eV": 0.74, "nearest_atoms": ["Zn 0.00 0.00 0.77", "O 0.00 1.94 -0.12", "O 1.97 0.03 -0.08", "O 0.03 -1.92 -0.30", "O -1.95 0.01 -0.32", "Sn 1.91 1.90 -1.23", "Sn 2.02 -1.77 -1.26", "Sn -1.80 1.99 -1.27", "Sn -1.89 -1.91 -1.29"]}], "lowest_neutral_shapes_of_the_search": [{"method": "r²SCAN+rVV10, roughly, in the small cell", "above_the_lowest_eV": 0.0, "net_spin_μB": 0, "structure": "One Zn lies 0.84 Å inwards and 0.15 Å sideways from a site of Sn, with 4 O at 1.97 (×3) and 1.99 Å."}, {"method": "r²SCAN+rVV10, roughly, in the small cell", "above_the_lowest_eV": 2.28, "net_spin_μB": 0, "structure": "One O lies 0.59 Å along the normal and 0.65 Å sideways from a site of O, with 3 Sn at 2.08, 2.17 and 2.19 Å. From it, that site's other neighbours are 3 O at 2.60, 2.64 and 3.00 Å. One O lies 0.59 Å along the normal and 0.65 Å sideways from a site of O, with 3 Sn at 2.08, 2.17 and 2.19 Å. From it, that site's other neighbours are 3 O at 2.60, 2.64 and 3.00 Å. One Sn lies 1.50 Å inwards and 0.10 Å sideways from a site of Sn, with 4 O at 2.08 (×2) and 2.13 (×2) Å, 1 Zn at 2.54 Å and 2 Sn at 3.06 Å. One Zn lies 0.18 Å inwards and 0.07 Å sideways from a site of Sn, with 2 O at 1.93 Å and 1 Sn at 2.54 Å. The sheet bends by 0.3 Å across the cell."}], "run_times": ["r²SCAN+rVV10 single point in our DFT code (64 atoms): 26 s on 4 vCPUs (AMD EPYC).", "r²SCAN+rVV10 rough relaxations of the search, up to eight in turn, in our DFT code, 15 runs (64 atoms): 66 to 4,010 s each on 4 vCPUs (AMD EPYC, Intel Xeon).", "relaxations with a learned potential, and not DFT (64 atoms): 7 s on one shared H100.", "relaxations with the learned potential PET-MAD, and not DFT (64 atoms): 474 s on 16 vCPUs (AMD EPYC).", "r²SCAN+rVV10 single point in our DFT code, 7 runs (100 atoms): 32 to 169 s each on 16 vCPUs (AMD EPYC, Intel Xeon).", "r²SCAN+rVV10 relaxation in our DFT code, 9 runs (100 atoms): 80 to 861 s each on 16 vCPUs (AMD EPYC, Intel Xeon).", "HSE06 single point in our DFT code (100 atoms): 16 s on one H200.", "HSE06 relaxation in our DFT code, 18 runs (100 atoms): 14 to 54 s each on one H100.", "HSE06 search for a lower electronic state in our DFT code, 6 runs (100 atoms): 31 to 50 s each on one H100.", "r²SCAN+rVV10 search for a lower electronic state in our DFT code, 6 runs (100 atoms): 141 to 936 s each on 16 vCPUs (AMD EPYC, Intel Xeon).", "screened hybrid single point in our DFT code (100 atoms): 31 s on one H200.", "screened hybrid single point with a search for a lower electronic state in our DFT code, 5 runs (100 atoms): 38 to 92 s each on one H100.", "rev-vdW-DF2 single point in our DFT code (100 atoms): 28 s on 16 vCPUs (AMD EPYC).", "rev-vdW-DF2 relaxation with a search for a lower electronic state in our DFT code, 5 runs (100 atoms): 136 to 530 s each on 16 vCPUs (AMD EPYC, Intel Xeon).", "r²SCAN+rVV10 spin–orbit single point in our DFT code (100 atoms): 14 s on one H100.", "r²SCAN+rVV10 spin–orbit single point with a search for a lower electronic state in our DFT code, 5 runs (100 atoms): 11 to 32 s each on one H100."]}